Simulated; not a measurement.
{"material": "CuPd(110) on TiC(110) (rock salt structure)", "family": "metal films on conducting carbides and nitrides", "design": {"metal": "CuPd(110)", "substrate": "TiC(110)"}, "interface": "CuPd(110) on TiC(110) (rock salt structure)", "metal_structure": "caesium chloride", "model": "A clean film on a clean face, at 0 K. It is strained to a common cell with at least six of its atoms to a layer, and never to a smaller one or a multiple of that, even where the two lattices match, so it usually meets the face at many different sites. The work of adhesion is the work to part them, or twice the metal's surface energy if that is less. The contact angle follows from it by the Young–Dupré equation.", "method": "r²SCAN+rVV10 with PAW at 450 eV, in the DFT code. The learned potential PET-MAD searched for the face's reconstruction and the film's placing, and DFT relaxed the lowest that it found, with the ceramic's lower half held and the film's outer layers rigid. There is no dipole correction. The ceramic's surface energy is that of the lowest reconstruction that PET-MAD found in short searches of the face's smallest cell and of larger ones, by r²SCAN+rVV10, with its own PAW datasets and a smooth cutoff centred on 390 eV. It was relaxed on the slab's top, and the underside's share was taken off, so that the value is for a slab with it on both faces. A longer search might lower it. The metal's surface energy is for the film's own strain, by r²SCAN+rVV10, with its own PAW datasets and a smooth cutoff centred on 450 eV. The crystal was strained in the plane as the film is, and its planes' spacing was relaxed. A slab of eight such planes, with one cell in the plane and so no room to reconstruct, was relaxed, and counted from that crystal. With no strain that method gives 1.95 J/m², against 1.95 at 450 eV in the DFT code. Each material's crystal, the ceramic's surface energy and an insulator's band edges were calculated once beforehand, and aren't among this design's timed runs. The crystals and edges are from the DFT code.", "check_against_measurements": {"summary": "The work of adhesion was compared with published wetting, mostly read at second hand (Samsonov 1980, Xiao 1996, Nicholas 1998, Frage 2002, and others). Nearly all is of liquid drops, whose works were divided by 0.78, the median ratio of the liquids' measured tensions to the calculated surface energies. Only six pairs on these crystals were scored, too few for a verdict. Changes between Ag, Cu, Co and Ni on TiN were 0.89 J/m² off, against 1.68 for predicting none. The one change of substrate was 2.7 J/m² off, against a single doubtful angle for Co on ZrN, so the least change is supported only for a change of metal. On TiN and TiC, Ag, Cu, Co and Sn came out 0.5 to 1.2 J/m² too high. Pairs that reacted in the laboratory or were disputed were left out, though some are allowed here, such as Co on TiC. The angle was not scored, and the height is unchecked. Those six are all on the rock salt structure. Two that were found later, Cu on Mo₂C and Ag on Ti₂SnC, were missed by 0.1 and 0.2 J/m². The second was calculated to wet fully, so its value is just twice silver's surface energy. The other structures are unchecked, as are films of Sb, Bi and compounds.", "properties": {"work of adhesion": {"bar": "missed, with an error in a change of 1.30 J/m² where at most 0.45 was allowed, on 4 independent changes where 8 were needed", "least_change_taken_as_resolved": "1.5 J/m²"}}}, "warnings": ["The film is perfectly ordered, and none of its elements is let gather at a face. Its contact angle is only formal."], "caution": "Some of these results are doubtful; see the notes after them.", "work_of_adhesion_J_per_m2": null, "work_to_part_J_per_m2": null, "work_to_part_before_sides_relax_J_per_m2": null, "work_to_part_by_PET_MAD_J_per_m2": null, "given_back_as_sides_relax_J_per_m2": null, "contact_angle_degrees": null, "metal_surface_energy_J_per_m2": 1.94, "ceramic_surface_energy_mean_of_both_faces_J_per_m2": 3.45, "first_layer_above_highest_ceramic_atom_angstrom": 1.72, "first_layer_to_nearest_ceramic_atom": {"Cu–C": {"least_angstrom": 1.97, "mean_angstrom": 2.38, "film_atoms": 3, "film_atoms_near_the_least": 2, "near_means_within_angstrom": 0.35}, "Cu–Ti": {"least_angstrom": 2.42, "mean_angstrom": 2.61, "film_atoms": 3, "film_atoms_near_the_least": 2, "near_means_within_angstrom": 0.35}, "Pd–C": {"least_angstrom": 2.03, "mean_angstrom": 2.34, "film_atoms": 3, "film_atoms_near_the_least": 1, "near_means_within_angstrom": 0.35}, "Pd–Ti": {"least_angstrom": 2.39, "mean_angstrom": 2.62, "film_atoms": 3, "film_atoms_near_the_least": 2, "near_means_within_angstrom": 0.35}}, "in_the_top_angstrom_of_a_cell_of_the_bare_face": "1 C and 1 Ti, for the reconstruction under the film", "area_angstrom2": 39.6, "film_principal_strains": [0.0301, 0.0301], "angle_as_laid_between_film_shortest_in_plane_bond_and_face_shortest_repeat_degrees": 15.8, "k_mesh": [5, 4, 1], "crystals": ["CuPd is indexed in Pm-3m, with a = 2.966 Å, as DFT relaxed it. It started from the Crystallography Open Database's entry 9008813, which PET-MAD relaxed first."], "structure_relaxed_by_PET_MAD": {"cell_angstrom": [[3.055, 4.321, 0.0], [-6.111, 4.321, 0.0], [0.0, 0.0, 26.886]], "elements": ["C", "C", "C", "Ti", "Ti", "Ti", "C", "C", "C", "Ti", "Ti", "Ti", "C", "C", "C", "Ti", "Ti", "Ti", "C", "C", "C", "Ti", "Ti", "Ti", "C", "C", "C", "Ti", "Ti", "Ti", "C", "C", "C", "Ti", "Ti", "Ti", "Pd", "Pd", "Pd", "Cu", "Cu", "Cu", "Pd", "Pd", "Pd", "Cu", "Cu", "Cu", "Pd", "Pd", "Pd", "Cu", "Cu", "Cu", "Pd", "Pd", "Pd", "Cu", "Cu", "Cu"], "positions_angstrom": [[-3.056, 6.483, 5.5], [-0.001, 2.162, 5.5], [-3.056, 2.162, 5.5], [-3.055, 4.32, 5.62], [-6.11, 4.32, 5.62], [0.001, 4.32, 5.62], [-1.527, 4.321, 6.951], [-4.583, 4.321, 6.951], [1.528, 4.321, 6.951], [-1.528, 6.481, 6.975], [1.527, 2.16, 6.975], [-1.528, 2.16, 6.975], [-3.055, 6.481, 8.559], [0.0, 2.16, 8.559], [-3.055, 2.16, 8.559], [-3.055, 4.321, 8.559], [0.0, 0.0, 8.559], [0.0, 4.321, 8.559], [-1.527, 4.32, 10.093], [-4.575, 4.319, 10.096], [1.528, 4.318, 10.085], [-1.528, 6.481, 10.044], [1.526, 2.156, 10.045], [-1.529, 2.167, 10.053], [-3.058, 6.465, 11.641], [-0.019, 2.16, 11.661], [-3.052, 2.167, 11.647], [-3.068, 4.323, 11.648], [-0.01, -0.005, 11.621], [-0.004, 4.318, 11.621], [-1.482, 4.348, 13.28], [-4.558, 4.295, 13.275], [1.558, 4.318, 13.119], [-1.524, 6.467, 12.987], [-4.593, 6.477, 12.998], [-1.555, 2.178, 13.019], [0.244, 4.324, 14.663], [-3.686, 3.082, 15.141], [-4.533, 5.942, 15.354], [-1.095, 2.174, 15.414], [-2.149, 5.088, 15.074], [-3.117, 8.456, 14.431], [-0.438, 0.698, 17.225], [-1.525, 3.79, 17.248], [-2.515, 6.626, 17.155], [0.063, 5.855, 17.123], [-4.014, 4.422, 17.307], [-5.174, 7.382, 17.232], [0.593, 4.458, 19.289], [-3.481, 3.018, 19.289], [-4.499, 5.898, 19.289], [-0.935, 2.297, 19.289], [-1.953, 5.178, 19.289], [-2.972, 8.058, 19.289], [-0.426, 0.857, 21.386], [-1.444, 3.738, 21.386], [-2.463, 6.618, 21.386], [0.084, 5.898, 21.386], [-3.99, 4.458, 21.386], [-5.009, 7.338, 21.386]]}, "structure_relaxed_by_DFT": {"cell_angstrom": [[3.055, 4.321, 0.0], [-6.111, 4.321, 0.0], [0.0, 0.0, 26.886]], "elements": ["C", "C", "C", "Ti", "Ti", "Ti", "C", "C", "C", "Ti", "Ti", "Ti", "C", "C", "C", "Ti", "Ti", "Ti", "C", "C", "C", "Ti", "Ti", "Ti", "C", "C", "C", "Ti", "Ti", "Ti", "C", "C", "C", "Ti", "Ti", "Ti", "Pd", "Pd", "Pd", "Cu", "Cu", "Cu", "Pd", "Pd", "Pd", "Cu", "Cu", "Cu", "Pd", "Pd", "Pd", "Cu", "Cu", "Cu", "Pd", "Pd", "Pd", "Cu", "Cu", "Cu"], "positions_angstrom": [[-3.056, 6.483, 5.5], [-0.001, 2.162, 5.5], [-3.056, 2.162, 5.5], [-3.055, 4.32, 5.62], [-6.11, 4.32, 5.62], [0.001, 4.32, 5.62], [-1.527, 4.321, 6.951], [-4.583, 4.321, 6.951], [1.528, 4.321, 6.951], [-1.528, 6.481, 6.975], [1.527, 2.16, 6.975], [-1.528, 2.16, 6.975], [-3.055, 6.481, 8.559], [0.0, 2.16, 8.559], [-3.055, 2.16, 8.559], [-3.055, 4.321, 8.559], [0.0, 0.0, 8.559], [0.0, 4.321, 8.559], [-1.524, 4.324, 10.062], [-4.576, 4.324, 10.068], [1.532, 4.324, 10.058], [-1.532, 6.483, 10.012], [1.525, 2.154, 10.007], [-1.531, 2.172, 10.013], [-3.063, 6.475, 11.607], [-0.021, 2.172, 11.63], [-3.047, 2.17, 11.619], [-3.078, 4.328, 11.598], [-0.037, 0.003, 11.571], [-0.008, 4.327, 11.577], [-1.48, 4.372, 13.216], [-4.546, 4.303, 13.251], [1.576, 4.322, 13.078], [-1.522, 6.483, 12.954], [-4.589, 6.49, 12.966], [-1.548, 2.183, 13.002], [0.233, 4.319, 14.599], [-3.658, 3.039, 15.093], [-4.55, 5.922, 15.286], [-1.118, 2.148, 15.38], [-2.151, 5.07, 15.009], [-3.117, 8.43, 14.431], [-0.407, 0.679, 17.128], [-1.495, 3.807, 17.145], [-2.501, 6.622, 17.049], [0.101, 5.854, 17.047], [-3.983, 4.42, 17.215], [-5.153, 7.393, 17.117], [0.585, 4.448, 19.166], [-3.488, 3.008, 19.166], [-4.507, 5.889, 19.166], [-0.942, 2.288, 19.166], [-1.961, 5.169, 19.166], [-2.979, 8.049, 19.166], [-0.433, 0.848, 21.263], [-1.452, 3.728, 21.263], [-2.47, 6.609, 21.263], [0.076, 5.889, 21.263], [-3.998, 4.448, 21.263], [-5.016, 7.329, 21.263]]}, "notes_on_the_results": {"warnings": ["The film wasn't laid on the reconstruction whose surface energy is given, but on a costlier one. On the lower one its height, its structure and any barrier could differ a good deal.", "To fit the cell, the film's area is enlarged by over 5%. The metal's surface energy is that strained film's. The comparison with measurements used unstrained ones, so it doesn't test this one."], "why_null": "Values of work_of_adhesion_J_per_m2, work_to_part_J_per_m2, work_to_part_before_sides_relax_J_per_m2, work_to_part_by_PET_MAD_J_per_m2, given_back_as_sides_relax_J_per_m2 and contact_angle_degrees that aren't known to be sound are left out."}, "run_times": ["search of a film's placings with PET-MAD (60 atoms): 44 s on 16 vCPUs (AMD EPYC).", "r²SCAN+rVV10 relaxation of a slab, 5 runs (24 to 60 atoms): 92 to 379 s each on 16 vCPUs (AMD EPYC, Intel Xeon).", "r²SCAN+rVV10 relaxation of a metal's crystal and slab, 2 runs (16 atoms): 44 to 127 s each on 16 vCPUs (AMD EPYC, Intel Xeon)."]}